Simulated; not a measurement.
{"formula": "Mg8Sn2Bi", "space_group": "C2/m", "property": "relaxed structure and formation energy", "method": {"name": "r²SCAN", "program": "dft", "known_error": "On alloys and other crystals with few anions or none in our tests, it missed measured formation enthalpies by 0.05 eV per atom and volumes by 1.5% on average. Its competing phases and elements may have used any of our builds. Put on one zero, their energies agreed within 0.13 meV per atom in nine of ten, but about one magnetic run in fifty ended in another state."}, "notes": ["A learned potential took the relaxation's first steps, and DFT finished it. No distortion of lower symmetry was looked for, except any that an order of spins or orbitals brings, so the crystal may be unstable against one.", "The values with spin–orbit coupling rest on a further run, with no atom moved. All the others leave it out.", "The hull is built from a list of measured and predicted phases of these elements, in the same method. Most of those were relaxed by a learned potential and then loosely by DFT, which in a few left the potential's cell as it was.", "Without spin–orbit coupling, which lowers free atoms of Tl, Pb, Bi and Po, the cohesive energy is too high.", "The states at the Fermi level are averaged over about 0.1 eV.", "A label such as Mg1 counts that element's sites, in the structure's order.", "The formation energy is relative to hcp Mg, grey Sn and rhombohedral Bi.", "Our list of phases has no other structure of this formula, so none was compared.", "r²SCAN puts grey tin, the reference for Sn, about 0.1 eV per atom too far below white tin, the metal (against the real difference in Mehl et al., arXiv:2010.07168). So a metal's formation energy can be about 0.1 eV too high for each Sn atom, as our fit to measured intermetallics also finds, with a wide scatter. That changes its energy above the hull only where elemental Sn is a competing phase."], "structure": {"cell": {"a": 16.564, "b": 4.518, "c": 7.32, "beta": 107.64}, "sites": [["Mg", "4i", 0.093, 0, 0.4744], ["Mg", "4i", 0.1763, 0, 0.9245], ["Mg", "4i", 0.3387, 0, 0.7579], ["Mg", "4i", 0.4662, 0, 0.2705], ["Sn", "4i", 0.2939, 0, 0.3158], ["Bi", "2a", 0, 0, 0]], "relaxed_in": "r²SCAN", "before_relaxation": {"source": "a calculated one from the Alexandria database", "space_group": "C2/m", "cell": {"a": 16.351, "b": 4.608, "c": 7.3, "beta": 106.35}, "sites": [["Mg", "4i", 0.0949, 0, 0.4663], ["Mg", "4i", 0.1807, 0, 0.9162], ["Mg", "4i", 0.3513, 0, 0.7862], ["Mg", "4i", 0.4609, 0, 0.276], ["Sn", "4i", 0.2835, 0, 0.3309], ["Bi", "2a", 0, 0, 0]]}}, "values": {"formation_energy_eV_per_atom": -0.098, "energy_above_hull_meV_per_atom": 118, "cohesive_energy_eV_per_atom": 2.14, "band_gap_eV": 0.0, "states_at_fermi_level_per_eV_per_atom": 0.29, "unenhanced_sommerfeld_coefficient_mJ_per_K2_per_mol_of_atoms": 0.69, "density_g_per_cm3": 4.08, "volume_Å3_per_atom": 23.73, "magnetic_order": "none", "formation_energy_with_spin_orbit_eV_per_atom": -0.09, "band_gap_with_spin_orbit_eV": 0.0, "states_at_fermi_level_with_spin_orbit_per_eV_per_atom": 0.29, "dimensions_of_bonding": 3, "is_polar": false, "nearest_neighbours_Å": {"Mg–Sn": 2.93, "Mg–Bi": 3.13}, "neighbours": {"Mg1": "2 Sn at 3.04 Å, 8 Mg at 3.14 to 3.27 Å and 1 Bi at 3.35 Å", "Mg2": "3 Sn (1 at 2.93 and 2 at 2.99 Å), 1 Bi at 3.13 Å and 8 Mg at 3.16 to 3.30 Å", "Mg3": "3 Sn (2 at 3.08 and 1 at 3.09 Å), 7 Mg (6 at 3.23 to 3.30 and 1 at 3.71 Å) and 2 Bi at 3.54 Å", "Mg4": "1 Sn at 2.97 Å, 9 Mg (8 at 3.14 to 3.30 and 1 at 3.71 Å) and 2 Bi at 3.16 Å", "Sn": "9 Mg at 2.93 to 3.09 Å", "Bi": "12 Mg at 3.13 to 3.54 Å [cuboctahedron]"}, "lowest_mixture_of_other_formulas": [{"formula": "Mg2Sn", "space_group": "Fm-3m", "share_of_atoms": 0.545, "formation_energy_eV_per_atom": -0.26, "structure_is_from": "the Materials Project"}, {"formula": "Mg3Bi2", "space_group": "Ia-3", "share_of_atoms": 0.227, "formation_energy_eV_per_atom": -0.324, "structure_is_from": "the Materials Project"}, {"formula": "Mg", "share_of_atoms": 0.227}], "energy_above_that_mixture_meV_per_atom": 118}, "notes_on_the_results": {"notes": ["No moments survive from a start with parallel spins."]}, "run_times": {"relaxation_and_ground_state": ["The learned potential PET-MAD, first guess at the structure, which DFT may not use (11 atoms): 12 s on 4 vCPUs (AMD EPYC).", "r²SCAN single point, 2 runs (11 atoms): 9 s (135 k-points, light settings) and 13 s (48 k-points, spin-polarised) on 4 vCPUs (AMD EPYC).", "r²SCAN single point, 2 runs (11 atoms): 8 s (135 k-points, spin-polarised, light settings) and 10 s (384 k-points) on 16 vCPUs (AMD EPYC).", "r²SCAN relaxation (11 atoms, 160 k-points, 7 steps): 14 s on 16 vCPUs (AMD EPYC).", "r²SCAN single point with band energies (11 atoms, 200 k-points, bands at 254 k-points): 13 s on 16 vCPUs (AMD EPYC).", "r²SCAN single point with density of states (11 atoms, 80 k-points, 640-point k-mesh for the density of states): 10 s on 16 vCPUs (AMD EPYC).", "r²SCAN+SOC single point with density of states (11 atoms, 80 k-points, 640-point k-mesh for the density of states): 19 s on 16 vCPUs (AMD EPYC).", "Together these used 22 vCPU-minutes."]}}